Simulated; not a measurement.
{"formula": "BaMg2(BO3)2", "space_group": "P-1", "property": "phonon spectrum", "method": {"name": "harmonic phonons by finite displacements in r²SCAN", "program": "Our DFT code for the forces and phonopy 4.13 for the interpolation, with our own scripts for the force constants and sums", "known_error": "In our tests of r²SCAN, 11 of 136 crystals with a measured structure had an imaginary mode, and in 7 crystals whose lowest mode was at 20i to 73i cm⁻¹, VASP's lay within 9 cm⁻¹ of it."}, "notes": ["The force constants are from frozen waves at 8 distinct wavevectors, on a superlattice that is at least 9 Å across.", "The LO–TO splitting is from Born charges and ε∞ found by perturbation theory in our DFT code with r²SCAN.", "The optical frequencies at Γ are without the shift of the longitudinal modes.", "The zone's boundary is listed only where a wave doubles the cell.", "The dispersion's lines are in the reciprocal axes of the conventional cell, and run from Γ up to the wave that doubles the primitive cell. A point with * is interpolated, which is least sure for the lowest branches, and can make a real mode imaginary. At ζ = 0 the longitudinal modes have their shift for that direction. On a superlattice under 10 Å across, a low mode with * can be off by half or more, as one was in our test of HfVGe.", "A negative frequency is an imaginary one.", "Wavevectors q are in the reciprocal axes of the conventional cell.", "The remaining notes are on the crystal's structure and ground state.", "The gap in r²SCAN is typically 20 to 30% too narrow, by our tests."], "caution": "Some of these results are doubtful; see the notes after them.", "values": {"has_imaginary_modes": true, "most_imaginary_frequency_cm-1": -13, "most_imaginary_at": "q = (0, 1/2, 1/2)", "highest_frequency_cm-1": 1422, "optical_frequencies_at_gamma_cm-1": [72, 94, 96, 128, 146, 156, 186, 205, 208, 239, 342, 356, 380, 394, 429, 457, 473, 502, 618, 628, 660, 681, 752, 772, 954, 964, 1198, 1216, 1302, 1317], "highest_longitudinal_frequency_at_gamma_cm-1": 1421, "frequencies_at_zone_boundary_cm-1": {"q = (0, 1/2, 1/2)": [-13, 56, 83, 88, 109, 111, 150, 164, 190, 202, 216, 269, 283, 306, 336, 389, 403, 437, 443, 466, 501, 620, 624, 667, 669, 758, 765, 961, 974, 1201, 1238, 1365, 1366], "q = (1/2, 1/2, 0)": [12, 66, 70, 90, 111, 128, 148, 171, 175, 202, 228, 235, 246, 310, 322, 368, 381, 441, 463, 485, 504, 624, 639, 660, 663, 758, 767, 964, 972, 1224, 1291, 1323, 1324], "q = (0, 0, 1/2)": [32, 60, 70, 76, 87, 106, 120, 134, 165, 176, 187, 236, 246, 344, 377, 384, 391, 456, 463, 470, 520, 620, 626, 663, 678, 775, 779, 957, 965, 1212, 1218, 1303, 1317], "q = (0, 1/2, 0)": [48, 75, 79, 89, 103, 112, 144, 175, 193, 198, 210, 264, 275, 295, 342, 387, 416, 435, 436, 468, 497, 616, 626, 663, 671, 755, 768, 962, 972, 1206, 1235, 1365, 1385], "q = (1/2, 0, 1/2)": [50, 65, 74, 98, 110, 126, 137, 141, 188, 208, 210, 241, 277, 341, 363, 366, 389, 434, 447, 477, 483, 614, 619, 662, 687, 753, 768, 969, 969, 1208, 1237, 1333, 1394], "q = (1/2, 1/2, 1/2)": [52, 59, 78, 86, 103, 111, 142, 154, 202, 207, 216, 234, 250, 300, 336, 377, 378, 440, 466, 473, 504, 624, 639, 648, 678, 754, 771, 964, 971, 1217, 1297, 1319, 1330], "q = (1/2, 0, 0)": [63, 64, 79, 87, 126, 128, 156, 163, 192, 198, 213, 233, 251, 344, 356, 373, 384, 433, 457, 464, 491, 612, 618, 670, 682, 759, 765, 967, 970, 1218, 1234, 1354, 1363]}, "dispersion_cm-1": {"(ζ, 0, 0)": {"ζ = 0": [0, 0, 0, 89, 94, 109, 141, 146, 157, 186, 208, 211, 239, 342, 357, 380, 394, 457, 461, 473, 524, 623, 628, 665, 681, 761, 772, 955, 964, 1216, 1216, 1317, 1369], "ζ = 1/4*": [47, 59, 90, 96, 103, 133, 141, 150, 178, 188, 203, 208, 253, 337, 364, 365, 403, 434, 450, 482, 508, 615, 624, 668, 682, 760, 768, 962, 966, 1214, 1228, 1332, 1370], "ζ = 1/2": [63, 64, 79, 87, 126, 128, 156, 163, 192, 198, 213, 233, 251, 344, 356, 373, 384, 433, 457, 464, 491, 612, 618, 670, 682, 759, 765, 967, 970, 1218, 1234, 1354, 1363]}, "(0, ζ, 0)": {"ζ = 0": [0, 0, 0, 72, 94, 123, 130, 146, 159, 186, 208, 208, 239, 342, 358, 394, 412, 432, 457, 473, 530, 618, 628, 668, 681, 752, 772, 954, 964, 1203, 1216, 1317, 1415], "ζ = 1/4*": [37, 54, 83, 88, 106, 125, 135, 158, 164, 190, 207, 224, 254, 319, 361, 390, 413, 432, 456, 465, 513, 617, 625, 665, 677, 754, 770, 957, 969, 1202, 1228, 1336, 1405], "ζ = 1/2": [48, 75, 79, 89, 103, 112, 144, 175, 193, 198, 210, 264, 275, 295, 342, 387, 416, 435, 436, 468, 497, 616, 626, 663, 671, 755, 768, 962, 972, 1206, 1235, 1365, 1385]}, "(0, 0, ζ)": {"ζ = 0": [0, 0, 0, 78, 94, 107, 136, 146, 177, 186, 205, 208, 239, 342, 375, 383, 394, 457, 457, 473, 526, 618, 628, 661, 681, 772, 780, 958, 964, 1214, 1216, 1303, 1317], "ζ = 1/4*": [26, 39, 54, 72, 91, 105, 127, 148, 162, 179, 198, 226, 242, 343, 376, 384, 393, 455, 461, 472, 523, 619, 627, 662, 679, 773, 779, 958, 964, 1213, 1217, 1303, 1317], "ζ = 1/2": [32, 60, 70, 76, 87, 106, 120, 134, 165, 176, 187, 236, 246, 344, 377, 384, 391, 456, 463, 470, 520, 620, 626, 663, 678, 775, 779, 957, 965, 1212, 1218, 1303, 1317]}}, "density_of_states": {"bin_width_cm-1": 100, "percent_of_modes": [13, 17, 10, 11, 11, 2, 12, 6, 0, 6, 0, 0, 6, 6, 0], "percent_imaginary": "<0.1"}, "mean_frequency_cm-1": null, "zero_point_energy_meV_per_atom": null, "vibrational_entropy_J_per_K_mol_atoms": null, "isochoric_heat_capacity_J_per_K_mol_atoms": null}, "structure": {"cell": {"a": 4.975, "b": 5.183, "c": 6.91, "alpha": 86.47, "beta": 73.28, "gamma": 62.34}, "sites": [["Ba", "1a", 0, 0, 0], ["Mg", "2i", 0.4243, 0.3219, 0.6433], ["B", "2i", 0.2685, 0.3068, 0.2723], ["O", "2i", 0.0225, 0.535, 0.2233], ["O", "2i", 0.3368, 0.022, 0.2404], ["O", "2i", 0.478, 0.3542, 0.3465]], "relaxed_in": "r²SCAN", "starting_structure": "a calculated one from the Alexandria database"}, "ground_state": {"method": "r²SCAN", "program": "our DFT code", "energy_above_hull_meV_per_atom": 71, "magnetic_order": "none"}, "notes_on_the_results": {"notes": ["There are imaginary modes at 1 of the 8 wavevectors that were calculated. The lowest calculated mode is 13i cm⁻¹ at q = (0, 1/2, 1/2). It has 58% of its kinetic energy on Ba, 28% on O and 12% on Mg. So the crystal would probably distort at 0 K, unless zero-point motion prevents it. Heat can make such a structure stable, which harmonic phonons can't show.", "The sums over the modes don't count as values, since they need every mode to be real. With every imaginary mode taken as a real one of the same size, the sums over the zone give a mean frequency of 497 cm⁻¹, a zero-point energy of 92.4 meV per atom, and at 298 K an entropy of 18.6 and a heat capacity of 16.3 J/(K·mol of atoms). The lowest gap in the spectrum runs from 547 to 605 cm⁻¹."]}, "run_times": {"this_property": ["Our DFT code, r²SCAN single point, 37 runs (11 atoms, 96 k-points): 9 to 13 s each on 4 vCPUs (AMD EPYC), summing to 6.8 min.", "Our DFT code, r²SCAN single point, 126 runs (22 atoms, 48 k-points): 7 to 12 s each on 16 vCPUs (AMD EPYC), summing to 19 min.", "Our DFT code, r²SCAN DFPT permittivity and Born charges with their ground state (11 atoms, 75 k-points, further k-points of its own for the field's response): 16 s on 16 vCPUs (AMD EPYC).", "phonopy, phonon spectrum and thermal properties from given force constants (11 atoms): 13 s on 4 vCPUs (Intel Xeon).", "phonopy, phonon density of states from given force constants (11 atoms): 6 s on 4 vCPUs (Intel Xeon).", "phonopy, phonon dispersion from given force constants (11 atoms): 1 s on 4 vCPUs (Intel Xeon).", "Together these used 5.6 vCPU-hours."]}}